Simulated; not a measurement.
{"material": "W on 3C-SiC(001)", "family": "contacts to silicon carbide", "design": {"semiconductor": "3C-SiC", "face": "(001)", "contact": "W"}, "name": "W on 3C-SiC(001)", "semiconductor": "3C-SiC", "semiconductor_face": "(001)", "contact": "W", "contact_structure": "bcc", "contact_space_group": "Im-3m", "spin": "none, so any magnetic order is left out", "terminating_element": null, "segregated_element": null, "method": "Periodic cells of alternating semiconductor and contact, each with two interfaces and its own orientation of the contact, which takes the strain. The learned potential PET-MAD chose each cell's endings and arrangement. Our DFT code then relaxed all but the semiconductor's middle in r²SCAN (PAW, 480 eV). A barrier joins r²SCAN's Fermi level to the bulk's HSE06 band edges through the electrostatic potential in that middle, with spin–orbit coupling in the valence edge. It and the interface energy are means of the cell's two interfaces. The interface energy is against the bulk semiconductor and the strained contact, whose strain energy is the learned potential's, at the chemical potentials given, which are in the middle of any range that is left free, and against the pure element for any added atoms. That with no reservoir has each cell at the potentials that favour it least, of those that the two crystals allow. A relaxation has settled once its forces are under 0.12 eV/Å and the next step promises under 0.03 eV, or once they are under 0.35 eV/Å and two steps have gained under 0.03 eV.", "check_against_measurements": {"summary": "This method failed its comparison with measurements on such contacts. Against 8 published barriers of cleanly laid or reacted contacts on bare 6H-SiC, it was 0.39 eV off (root mean square), and 0.18 eV too high on average. Seven more, on oxygen-covered 3C-SiC, were 0.71 eV too low. Over all 15, the difference between two contacts was 0.51 eV off, which is worse than the 0.41 eV of predicting none, and had the right sign in only 12 of 23 pairs that differ by 0.2 eV or more. Most compounds, and interface energies, are unchecked. The calculated gaps are 0.11 to 0.14 eV under the measured ones in Hara's thesis (Kyoto University). So these values are this method's, and aren't known to be a real contact's.", "properties": {}}, "notes": ["every interface is clean and at 0 K; the search lets the outer 3 to 4 Å of each crystal mix, which for a reactive metal can take up most or all of the contact, as that may be only 11 Å thick", "the search is short and can miss the lowest arrangement, and the barriers have no image lowering or band bending", "the k-mesh is shifted to leave out the zone's centre, so states at a band's very edge aren't sampled; a negative barrier means that the Fermi level lies in the band, and its size is rough", "VASP supplied the band edges' small steps from the k-mesh to the true extrema, and the spin–orbit shift"], "electron_barrier_eV": 0.87, "hole_barrier_eV": 1.35, "hse06_band_gap_eV": 2.22, "interface_energy_J_per_m2": 2.38, "interface_energy_with_no_reservoir_J_per_m2": 2.61, "values_are": "means over the cells", "cells_without_a_result": 0, "barrier_standard_error_eV": 0.2, "barrier_standard_error_is": "from the difference between a cell's two interfaces", "chemical_potentials_against_the_elements_eV": {"Si": -0.36, "C": -0.36, "W": 0.0}, "cells": [{"contact_face": "(110)", "contact_strains_percent": [3.0, -2.9], "area_angstrom2": 56.9, "formula": "C56Si54W48", "electron_barrier_eV": 0.69, "hole_barrier_eV": 1.53, "interface_energy_J_per_m2": 2.21, "rough_electron_barriers_at_the_semiconductors_upper_and_lower_faces_from_the_field_in_its_middle_eV": [0.88, 0.5], "k_mesh": [4, 4, 1], "largest_force_eV_per_angstrom": 0.103, "relaxation_settled": true, "thickest_mixed_layer_angstrom": 0.0, "contact_atoms": 48, "contact_atoms_over_3.6_angstrom_from_the_semiconductors": 32, "structure_from_the_learned_potential": {"lattice_angstrom": [[6.157, 0.0, 0.0], [0.0, 9.236, 0.0], [1.535, -3.853, 33.527]], "species": ["W", "W", "W", "W", "W", "W", "W", "W", "W", "W", "W", "W", "W", "W", "W", "W", "C", "C", "C", "C", "Si", "Si", "Si", "Si", "Si", "Si", "C", "C", "C", "C", "C", "C", "Si", "Si", "Si", "Si", "Si", "Si", "C", "C", "C", "C", "C", "C", "Si", "Si", "Si", "Si", "Si", "Si", "C", "C", "C", "C", "C", "C", "Si", "Si", "Si", "Si", "Si", "Si", "C", "C", "C", "C", "C", "C", "Si", "Si", "Si", "Si", "Si", "Si", "C", "C", "C", "C", "C", "C", "Si", "Si", "Si", "Si", "Si", "Si", "C", "C", "C", "C", "C", "C", "Si", "Si", "Si", "Si", "Si", "Si", "C", "C", "C", "C", "C", "C", "Si", "Si", "Si", "Si", "Si", "Si", "C", "C", "C", "C", "C", "C", "Si", "Si", "Si", "Si", "Si", "Si", "C", "C", "C", "C", "W", "W", "W", "W", "W", "W", "W", "W", "W", "W", "W", "W", "W", "W", "W", "W", "W", "W", "W", "W", "W", "W", "W", "W", "W", "W", "W", "W", "W", "W", "W", "W"], "cartesian_positions_angstrom": [[4.618, 0.805, -12.907], [1.539, 0.805, -12.907], [4.618, 5.357, -12.908], [1.539, 5.357, -12.908], [3.079, 7.698, -12.88], [0.0, 7.698, -12.88], [3.078, 3.082, -12.873], [0.0, 3.082, -12.873], [4.62, 7.701, -10.704], [1.542, 7.701, -10.704], [0.001, 0.824, -10.644], [3.079, 0.824, -10.644], [0.002, 5.345, -10.647], [3.08, 5.345, -10.647], [1.541, 3.084, -10.535], [4.62, 3.084, -10.535], [4.619, 9.21, -9.222], [1.54, 9.21, -9.222], [1.54, 6.187, -9.224], [4.618, 6.187, -9.224], [6.154, 3.082, -8.328], [3.076, 3.082, -8.328], [3.079, 0.032, -8.105], [3.079, 6.133, -8.105], [0.001, 0.032, -8.105], [0.0, 6.133, -8.105], [-0.0, 1.583, -7.085], [-0.001, 4.582, -7.084], [3.078, 1.583, -7.085], [3.078, 4.582, -7.084], [6.158, 7.7, -7.071], [3.079, 7.7, -7.071], [1.539, 1.572, -5.999], [4.617, 1.572, -5.999], [4.617, 4.59, -5.999], [1.539, 4.59, -5.999], [1.54, 7.698, -5.977], [4.618, 7.699, -5.977], [1.539, 3.081, -4.888], [1.539, 6.149, -4.91], [1.539, 0.012, -4.91], [4.617, 3.081, -4.888], [4.618, 6.149, -4.91], [4.618, 0.012, -4.91], [3.079, 0.0, -3.81], [3.079, 3.079, -3.81], [3.079, 6.157, -3.81], [6.157, 0.0, -3.81], [6.157, 3.079, -3.81], [6.157, 6.157, -3.81], [3.079, 1.539, -2.721], [3.079, 4.618, -2.721], [3.079, 7.696, -2.721], [6.157, 1.539, -2.721], [6.157, 4.618, -2.721], [6.157, 7.696, -2.721], [4.618, 7.696, -1.633], [4.618, 1.539, -1.633], [4.618, 4.618, -1.633], [1.539, 7.696, -1.633], [1.539, 1.539, -1.633], [1.539, 4.618, -1.633], [4.618, 0.0, -0.544], [4.618, 3.079, -0.544], [4.618, 6.157, -0.544], [1.539, 0.0, -0.544], [1.539, 3.079, -0.544], [1.539, 6.157, -0.544], [0.0, 6.157, 0.544], [0.0, 0.0, 0.544], [0.0, 3.079, 0.544], [3.079, 6.157, 0.544], [3.079, 0.0, 0.544], [3.079, 3.079, 0.544], [0.0, 7.696, 1.633], [0.0, 1.539, 1.633], [0.0, 4.618, 1.633], [3.079, 7.696, 1.633], [3.079, 1.539, 1.633], [3.079, 4.618, 1.633], [1.539, 4.618, 2.721], [1.539, 7.696, 2.721], [1.539, 1.539, 2.721], [4.618, 4.618, 2.721], [4.618, 7.696, 2.721], [4.618, 1.539, 2.721], [1.539, 6.157, 3.81], [1.539, 0.0, 3.81], [1.539, 3.079, 3.81], [4.618, 6.157, 3.81], [4.618, 0.0, 3.81], [4.618, 3.079, 3.81], [3.079, 3.068, 4.898], [3.079, 6.155, 4.908], [3.079, 0.006, 4.898], [6.158, 3.068, 4.899], [6.158, 6.155, 4.908], [6.157, 0.007, 4.898], [3.079, 7.71, 5.989], [3.078, 1.537, 5.992], [6.157, 1.537, 5.993], [0.001, 4.6, 5.99], [6.157, 7.71, 5.989], [3.079, 4.6, 5.989], [1.54, 7.729, 7.077], [4.619, 4.578, 7.078], [4.618, 7.729, 7.077], [1.541, 4.578, 7.078], [4.618, 1.536, 7.094], [1.54, 1.536, 7.094], [1.541, 6.154, 8.108], [4.62, 6.154, 8.109], [4.617, 0.018, 8.195], [1.538, 0.018, 8.194], [4.619, 3.052, 8.196], [1.54, 3.052, 8.196], [3.081, 6.153, 9.142], [0.002, 6.153, 9.142], [3.077, 0.045, 9.349], [6.156, 0.045, 9.35], [3.08, 3.028, 9.351], [6.158, 3.028, 9.351], [3.077, 4.673, 10.281], [6.155, 4.673, 10.281], [3.081, 7.636, 10.282], [0.002, 7.636, 10.282], [3.08, 1.536, 11.562], [6.158, 1.536, 11.562], [1.538, 3.803, 11.635], [4.617, 3.803, 11.635], [4.62, 8.498, 11.637], [1.541, 8.498, 11.637], [6.157, 6.154, 11.786], [3.079, 6.154, 11.786], [4.615, 1.533, 13.883], [1.536, 1.533, 13.883], [3.074, 3.821, 13.921], [6.152, 3.821, 13.921], [3.076, 8.48, 13.922], [6.154, 8.48, 13.922], [1.538, 6.151, 13.935], [4.616, 6.151, 13.935], [3.074, 6.153, 16.169], [1.534, 3.839, 16.152], [3.074, 1.533, 16.144], [1.534, 8.466, 16.151], [-0.005, 6.153, 16.169], [4.613, 3.839, 16.152], [-0.005, 1.533, 16.144], [4.613, 8.466, 16.151], [1.534, 6.154, 18.404], [-0.005, 3.841, 18.4], [1.534, 1.535, 18.397], [-0.005, 8.466, 18.402], [4.613, 6.154, 18.404], [3.073, 3.841, 18.4], [4.612, 1.535, 18.397], [3.074, 8.466, 18.402]]}, "structure_relaxed_in_r2scan": {"lattice_angstrom": [[6.157, 0.0, 0.0], [0.0, 9.236, 0.0], [1.539, -3.854, 33.524]], "species": ["W", "W", "W", "W", "W", "W", "W", "W", "W", "W", "W", "W", "W", "W", "W", "W", "C", "C", "C", "C", "Si", "Si", "Si", "Si", "Si", "Si", "C", "C", "C", "C", "C", "C", "Si", "Si", "Si", "Si", "Si", "Si", "C", "C", "C", "C", "C", "C", "Si", "Si", "Si", "Si", "Si", "Si", "C", "C", "C", "C", "C", "C", "Si", "Si", "Si", "Si", "Si", "Si", "C", "C", "C", "C", "C", "C", "Si", "Si", "Si", "Si", "Si", "Si", "C", "C", "C", "C", "C", "C", "Si", "Si", "Si", "Si", "Si", "Si", "C", "C", "C", "C", "C", "C", "Si", "Si", "Si", "Si", "Si", "Si", "C", "C", "C", "C", "C", "C", "Si", "Si", "Si", "Si", "Si", "Si", "C", "C", "C", "C", "C", "C", "Si", "Si", "Si", "Si", "Si", "Si", "C", "C", "C", "C", "W", "W", "W", "W", "W", "W", "W", "W", "W", "W", "W", "W", "W", "W", "W", "W", "W", "W", "W", "W", "W", "W", "W", "W", "W", "W", "W", "W", "W", "W", "W", "W"], "cartesian_positions_angstrom": [[4.618, 0.808, -12.902], [1.54, 0.808, -12.902], [4.618, 5.365, -12.907], [1.539, 5.365, -12.907], [3.078, 7.706, -12.917], [-0.0, 7.706, -12.917], [3.079, 3.09, -12.839], [0.0, 3.09, -12.839], [4.618, 7.706, -10.756], [1.54, 7.706, -10.756], [0.0, 0.787, -10.647], [3.079, 0.787, -10.647], [0.0, 5.404, -10.662], [3.079, 5.404, -10.662], [1.539, 3.097, -10.498], [4.617, 3.097, -10.498], [4.618, 9.251, -9.249], [1.54, 9.251, -9.249], [1.539, 6.136, -9.252], [4.618, 6.136, -9.252], [6.157, 3.075, -8.308], [3.079, 3.075, -8.308], [3.079, 0.032, -8.114], [3.079, 6.122, -8.114], [0.0, 0.032, -8.113], [0.0, 6.122, -8.114], [0.0, 1.573, -7.08], [0.0, 4.582, -7.081], [3.079, 1.572, -7.081], [3.079, 4.582, -7.082], [6.157, 7.694, -7.088], [3.079, 7.694, -7.088], [1.54, 1.564, -5.996], [4.618, 1.564, -5.996], [4.618, 4.591, -5.997], [1.54, 4.591, -5.996], [1.539, 7.695, -5.981], [4.618, 7.695, -5.981], [1.539, 3.078, -4.89], [1.539, 6.15, -4.91], [1.539, 0.005, -4.91], [4.618, 3.078, -4.89], [4.618, 6.15, -4.91], [4.618, 0.005, -4.91], [3.079, 0.0, -3.81], [3.079, 3.079, -3.81], [3.079, 6.157, -3.81], [6.157, 0.0, -3.81], [6.157, 3.079, -3.81], [6.157, 6.157, -3.81], [3.079, 1.539, -2.721], [3.079, 4.618, -2.721], [3.079, 7.696, -2.721], [6.157, 1.539, -2.721], [6.157, 4.618, -2.721], [6.157, 7.696, -2.721], [4.618, 7.696, -1.633], [4.618, 1.539, -1.633], [4.618, 4.618, -1.633], [1.539, 7.696, -1.633], [1.539, 1.539, -1.633], [1.539, 4.618, -1.633], [4.618, 0.0, -0.544], [4.618, 3.079, -0.544], [4.618, 6.157, -0.544], [1.539, 0.0, -0.544], [1.539, 3.079, -0.544], [1.539, 6.157, -0.544], [0.0, 6.157, 0.544], [0.0, 0.0, 0.544], [0.0, 3.079, 0.544], [3.079, 6.157, 0.544], [3.079, 0.0, 0.544], [3.079, 3.079, 0.544], [0.0, 7.696, 1.633], [0.0, 1.539, 1.633], [0.0, 4.618, 1.633], [3.079, 7.696, 1.633], [3.079, 1.539, 1.633], [3.079, 4.618, 1.633], [1.539, 4.618, 2.721], [1.539, 7.696, 2.721], [1.539, 1.539, 2.721], [4.618, 4.618, 2.721], [4.618, 7.696, 2.721], [4.618, 1.539, 2.721], [1.539, 6.157, 3.81], [1.539, 0.0, 3.81], [1.539, 3.079, 3.81], [4.618, 6.157, 3.81], [4.618, 0.0, 3.81], [4.618, 3.079, 3.81], [3.079, 3.07, 4.902], [3.078, 6.157, 4.908], [3.078, 0.008, 4.902], [6.157, 3.07, 4.902], [6.157, 6.157, 4.908], [6.157, 0.008, 4.902], [3.078, 7.708, 5.988], [3.078, 1.538, 5.995], [6.157, 1.538, 5.996], [-0.0, 4.606, 5.989], [6.157, 7.708, 5.989], [3.078, 4.606, 5.989], [1.539, 7.736, 7.077], [4.617, 4.577, 7.078], [4.617, 7.736, 7.077], [1.539, 4.577, 7.077], [4.618, 1.538, 7.096], [1.539, 1.538, 7.096], [1.538, 6.157, 8.116], [4.617, 6.157, 8.116], [4.618, 0.018, 8.195], [1.539, 0.018, 8.195], [4.618, 3.058, 8.194], [1.539, 3.059, 8.194], [3.078, 6.156, 9.147], [-0.001, 6.156, 9.147], [3.078, 0.056, 9.351], [6.157, 0.056, 9.351], [3.078, 3.019, 9.35], [6.157, 3.019, 9.35], [3.078, 4.668, 10.286], [6.157, 4.668, 10.286], [3.078, 7.643, 10.29], [-0.0, 7.643, 10.29], [3.078, 1.536, 11.542], [6.157, 1.536, 11.542], [1.539, 3.833, 11.648], [4.617, 3.833, 11.648], [4.617, 8.474, 11.65], [1.539, 8.474, 11.65], [6.157, 6.151, 11.77], [3.078, 6.151, 11.77], [4.617, 1.541, 13.899], [1.539, 1.541, 13.899], [3.078, 3.814, 13.89], [6.157, 3.814, 13.89], [3.078, 8.5, 13.891], [6.156, 8.5, 13.891], [1.539, 6.162, 13.937], [4.617, 6.162, 13.937], [3.078, 6.158, 16.144], [1.539, 3.853, 16.157], [3.078, 1.542, 16.121], [1.539, 8.467, 16.163], [-0.001, 6.158, 16.144], [4.617, 3.853, 16.157], [-0.001, 1.542, 16.121], [4.617, 8.467, 16.163], [1.539, 6.171, 18.404], [-0.001, 3.847, 18.376], [1.539, 1.53, 18.392], [-0.001, 8.469, 18.394], [4.617, 6.171, 18.404], [3.078, 3.847, 18.376], [4.617, 1.53, 18.392], [3.078, 8.469, 18.394]]}}, {"contact_face": "(100)", "contact_strains_percent": [-2.9, -2.9], "area_angstrom2": 37.9, "formula": "C36Si41W31", "electron_barrier_eV": 1.05, "hole_barrier_eV": 1.17, "interface_energy_J_per_m2": 2.55, "rough_electron_barriers_at_the_semiconductors_upper_and_lower_faces_from_the_field_in_its_middle_eV": [0.7, 1.39], "k_mesh": [4, 4, 1], "largest_force_eV_per_angstrom": 0.08, "relaxation_settled": true, "thickest_mixed_layer_angstrom": 0.0, "contact_atoms": 31, "contact_atoms_over_3.6_angstrom_from_the_semiconductors": 19, "structure_from_the_learned_potential": {"lattice_angstrom": [[6.157, 0.0, 0.0], [0.0, 6.157, 0.0], [-1.539, -1.523, 35.116]], "species": ["W", "W", "W", "W", "W", "W", "W", "W", "W", "W", "W", "W", "Si", "Si", "Si", "Si", "C", "C", "C", "C", "Si", "Si", "Si", "Si", "C", "C", "C", "C", "Si", "Si", "Si", "Si", "C", "C", "C", "C", "Si", "Si", "Si", "Si", "C", "C", "C", "C", "Si", "Si", "Si", "Si", "C", "C", "C", "C", "Si", "Si", "Si", "Si", "C", "C", "C", "C", "Si", "Si", "Si", "Si", "C", "C", "C", "C", "Si", "Si", "Si", "Si", "C", "C", "C", "C", "Si", "Si", "Si", "Si", "C", "C", "C", "C", "Si", "Si", "Si", "Si", "Si", "W", "W", "W", "W", "W", "W", "W", "W", "W", "W", "W", "W", "W", "W", "W", "W", "W", "W", "W"], "cartesian_positions_angstrom": [[3.078, 4.599, -15.7], [-0.001, 4.599, -15.7], [3.078, 1.52, -15.7], [-0.001, 1.52, -15.7], [1.539, 6.139, -14.072], [1.539, 3.061, -14.074], [4.618, 6.139, -14.073], [4.618, 3.061, -14.072], [3.078, 1.53, -12.489], [-0.001, 1.53, -12.489], [3.078, 4.608, -12.489], [-0.001, 4.609, -12.489], [4.618, 4.622, -10.366], [4.618, 1.544, -10.366], [1.54, 1.544, -10.366], [1.54, 4.622, -10.366], [1.539, 6.161, -9.251], [4.617, 3.082, -9.252], [4.618, 6.161, -9.251], [1.539, 3.083, -9.251], [-0.001, 3.082, -8.176], [3.078, 6.161, -8.176], [-0.0, 0.004, -8.176], [3.078, 3.082, -8.176], [-0.001, 1.543, -7.08], [-0.001, 4.621, -7.081], [3.077, 1.543, -7.08], [3.078, 4.621, -7.08], [4.618, 4.62, -5.993], [1.538, 1.541, -5.992], [1.539, 4.62, -5.993], [4.617, 1.541, -5.992], [1.539, 0.001, -4.898], [1.539, 3.081, -4.898], [4.617, 0.001, -4.898], [4.618, 3.08, -4.898], [3.079, 3.079, -3.81], [3.079, 0.0, -3.81], [6.157, 3.079, -3.81], [6.157, 0.0, -3.81], [3.079, 4.618, -2.721], [3.079, 1.539, -2.721], [6.157, 4.618, -2.721], [6.157, 1.539, -2.721], [4.618, 1.539, -1.633], [4.618, 4.618, -1.633], [1.539, 1.539, -1.633], [1.539, 4.618, -1.633], [4.618, 3.079, -0.544], [4.618, 0.0, -0.544], [1.539, 3.079, -0.544], [1.539, 0.0, -0.544], [0.0, 0.0, 0.544], [0.0, 3.079, 0.544], [3.079, 0.0, 0.544], [3.079, 3.079, 0.544], [0.0, 1.539, 1.633], [0.0, 4.618, 1.633], [3.079, 1.539, 1.633], [3.079, 4.618, 1.633], [1.539, 4.618, 2.721], [1.539, 1.539, 2.721], [4.618, 4.618, 2.721], [4.618, 1.539, 2.721], [1.539, 0.0, 3.81], [1.539, 3.079, 3.81], [4.618, 0.0, 3.81], [4.618, 3.079, 3.81], [3.079, 3.075, 4.902], [3.079, 0.0, 4.901], [6.157, 3.076, 4.9], [6.157, -0.0, 4.9], [-0.0, 4.616, 5.987], [-0.0, 1.537, 5.992], [3.078, 4.616, 5.992], [3.078, 1.537, 5.997], [1.538, 4.616, 7.078], [4.62, 4.615, 7.077], [4.62, 1.537, 7.085], [1.537, 1.537, 7.085], [1.535, 3.072, 8.164], [1.535, 0.003, 8.164], [4.623, 0.002, 8.164], [4.622, 3.071, 8.164], [6.158, 3.199, 9.256], [6.158, 6.034, 9.258], [3.079, 3.129, 9.27], [3.079, 6.103, 9.271], [6.156, 1.532, 11.252], [6.158, 4.613, 11.374], [3.08, 1.535, 11.384], [3.079, 4.614, 11.386], [4.633, 0.015, 12.929], [1.527, 0.015, 12.929], [4.634, 3.052, 12.93], [1.527, 3.052, 12.931], [3.079, 4.612, 14.552], [6.157, 4.612, 14.574], [3.078, 1.534, 14.581], [6.157, 1.534, 14.589], [4.615, 3.077, 16.177], [4.615, 6.15, 16.177], [1.542, 3.076, 16.177], [1.542, 6.15, 16.176], [3.078, 4.614, 17.802], [3.079, 1.535, 17.81], [6.157, 4.614, 17.809], [6.157, 1.535, 17.802]]}, "structure_relaxed_in_r2scan": {"lattice_angstrom": [[6.157, 0.0, 0.0], [0.0, 6.157, 0.0], [-1.54, -1.525, 35.195]], "species": ["W", "W", "W", "W", "W", "W", "W", "W", "W", "W", "W", "W", "Si", "Si", "Si", "Si", "C", "C", "C", "C", "Si", "Si", "Si", "Si", "C", "C", "C", "C", "Si", "Si", "Si", "Si", "C", "C", "C", "C", "Si", "Si", "Si", "Si", "C", "C", "C", "C", "Si", "Si", "Si", "Si", "C", "C", "C", "C", "Si", "Si", "Si", "Si", "C", "C", "C", "C", "Si", "Si", "Si", "Si", "C", "C", "C", "C", "Si", "Si", "Si", "Si", "C", "C", "C", "C", "Si", "Si", "Si", "Si", "C", "C", "C", "C", "Si", "Si", "Si", "Si", "Si", "W", "W", "W", "W", "W", "W", "W", "W", "W", "W", "W", "W", "W", "W", "W", "W", "W", "W", "W"], "cartesian_positions_angstrom": [[3.079, 4.601, -15.717], [0.001, 4.601, -15.717], [3.079, 1.528, -15.717], [0.001, 1.528, -15.717], [1.54, 6.143, -14.109], [1.54, 3.064, -14.097], [4.618, 6.143, -14.115], [4.618, 3.064, -14.097], [3.079, 1.512, -12.496], [0.001, 1.512, -12.496], [3.079, 4.62, -12.496], [0.001, 4.62, -12.496], [4.619, 4.62, -10.378], [4.619, 1.537, -10.378], [1.54, 1.538, -10.379], [1.54, 4.62, -10.379], [1.541, 6.157, -9.265], [4.619, 3.078, -9.269], [4.619, 6.157, -9.265], [1.541, 3.078, -9.269], [0.002, 3.078, -8.182], [3.08, 6.157, -8.18], [0.001, -0.0, -8.179], [3.08, 3.078, -8.182], [0.001, 1.54, -7.084], [0.001, 4.616, -7.084], [3.079, 1.539, -7.084], [3.079, 4.616, -7.084], [4.618, 4.617, -5.996], [1.54, 1.539, -5.995], [1.54, 4.617, -5.995], [4.618, 1.538, -5.995], [1.539, -0.001, -4.899], [1.539, 3.078, -4.899], [4.618, -0.001, -4.899], [4.618, 3.078, -4.899], [3.079, 3.079, -3.81], [3.079, 0.0, -3.81], [6.157, 3.079, -3.81], [6.157, 0.0, -3.81], [3.079, 4.618, -2.721], [3.079, 1.539, -2.721], [6.157, 4.618, -2.721], [6.157, 1.539, -2.721], [4.618, 1.539, -1.633], [4.618, 4.618, -1.633], [1.539, 1.539, -1.633], [1.539, 4.618, -1.633], [4.618, 3.079, -0.544], [4.618, 0.0, -0.544], [1.539, 3.079, -0.544], [1.539, 0.0, -0.544], [0.0, 0.0, 0.544], [0.0, 3.079, 0.544], [3.079, 0.0, 0.544], [3.079, 3.079, 0.544], [0.0, 1.539, 1.633], [0.0, 4.618, 1.633], [3.079, 1.539, 1.633], [3.079, 4.618, 1.633], [1.539, 4.618, 2.721], [1.539, 1.539, 2.721], [4.618, 4.618, 2.721], [4.618, 1.539, 2.721], [1.539, 0.0, 3.81], [1.539, 3.079, 3.81], [4.618, 0.0, 3.81], [4.618, 3.079, 3.81], [3.078, 3.076, 4.904], [3.078, 0.002, 4.903], [6.157, 3.079, 4.9], [6.157, -0.0, 4.899], [-0.0, 4.618, 5.997], [-0.001, 1.539, 5.989], [3.078, 4.618, 6.002], [3.078, 1.539, 6.002], [1.538, 4.618, 7.091], [4.618, 4.618, 7.091], [4.626, 1.54, 7.086], [1.53, 1.54, 7.086], [1.53, 3.07, 8.184], [1.531, 0.009, 8.184], [4.628, 0.009, 8.183], [4.628, 3.07, 8.184], [6.157, 3.19, 9.27], [6.158, 6.048, 9.27], [3.079, 3.059, 9.292], [3.079, 6.179, 9.291], [6.157, 1.54, 11.234], [6.157, 4.619, 11.437], [3.079, 1.54, 11.42], [3.079, 4.619, 11.314], [4.624, 0.01, 12.954], [1.534, 0.01, 12.954], [4.624, 3.07, 12.954], [1.534, 3.07, 12.954], [3.079, 4.618, 14.592], [6.157, 4.618, 14.592], [3.079, 1.54, 14.582], [6.157, 1.54, 14.594], [4.619, 3.077, 16.224], [4.619, 6.159, 16.224], [1.539, 3.077, 16.224], [1.539, 6.159, 16.224], [3.079, 4.618, 17.83], [3.079, 1.54, 17.841], [6.157, 4.618, 17.841], [6.157, 1.54, 17.83]]}}], "notes_on_the_results": {"notes": ["the search could add or remove atoms at the chemical potentials given, as if from a reservoir, and the interface energy includes what that gained; had the two crystals been their only source, with pure elements left over, the same cells would give 2.61 J/m², or less if those elements reacted in turn"]}, "run_times": ["structure search with the learned potential PET-MAD, 4 runs (108 to 158 atoms): 578 to 718 s each on 16 vCPUs (AMD EPYC).", "r²SCAN relaxation in our DFT code, 2 runs (108 to 158 atoms): 60 to 157 s each on 16 vCPUs (AMD EPYC).", "r²SCAN single point in our DFT code (158 atoms): 690 s on 16 vCPUs (Intel Xeon).", "r²SCAN single point in our DFT code (108 atoms): 50 s on 16 vCPUs (AMD EPYC)."]}